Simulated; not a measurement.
{"formula": "Cs2Li2PaS4", "space_group": "C2/m", "property": "Bader charges", "method": {"name": "r²SCAN+rVV10, with Bader's analysis of the density", "program": "our DFT code", "known_error": "In our tests on over 100 crystals, our DFT code's and VASP's mean charges of an element differed by 0.01 e in the median, and by about 0.3 e at most, in perchlorates, where our DFT code's match a calculation with all the electrons."}, "notes": ["Sites are numbered by element in the order of the structure's list, and are given only where an element's atoms differ by 0.05 e or more.", "A Bader charge is not an oxidation state: in a salt it's usually smaller, and in an alloy it also counts how the atoms share the space.", "Our own script averages the atoms' charges, and gives any maximum of the density on a bond between two like atoms of a non-metal or metalloid to those atoms.", "The values leave out spin–orbit coupling.", "The remaining notes are on the crystal's structure and ground state.", "Few compounds of Pa have been made, so a missing competing phase is likelier than usual.", "A partly filled 5f shell has several states in r²SCAN, and a calculation can end in one that is up to 0.1 eV per atom above the lowest, with another gap and another ranking of the magnetic orders.", "r²SCAN puts the filled 5f levels of protactinium too high and the empty ones too low, so the real gap may be much wider than r²SCAN's.", "With spin–orbit coupling a gap in r²SCAN+rVV10 is usually too narrow, so it needn't be nearer the real one than the gap without.", "r²SCAN+rVV10 can choose the wrong magnetic order, or give one to a crystal that really has none."], "caution": "The crystal's structure or ground state is in some doubt; see the notes after the results.", "values": {"mean_charges_e": {"Cs": 0.79, "Li": 0.87, "Pa": 2.23, "S": -1.39}, "charges_of_unlike_sites_e": {"S1": -1.46, "S2": -1.32}, "mean_basin_volumes_Å3": {"Cs": 36.4, "Li": 3.5, "Pa": 20.4, "S": 34.1}}, "structure": {"cell": {"a": 15.098, "b": 4.176, "c": 7.917, "beta": 108.68}, "sites": [["Cs", "4i", 0.1409, 0, 0.563], ["Li", "4i", 0.3185, 0, 0.0141], ["Pa", "2a", 0, 0, 0], ["S", "4i", 0.1901, 0, 0.1455], ["S", "4i", 0.4813, 0, 0.2182]], "relaxed_in": "r²SCAN+rVV10", "starting_structure": "a calculated one from the Alexandria database"}, "ground_state": {"method": "r²SCAN+rVV10", "program": "our DFT code", "energy_above_hull_meV_per_atom": 0, "magnetic_order": "antiferromagnetic"}, "notes_on_the_results": {"notes": ["The remaining notes are on the crystal's structure and ground state.", "The ground state's moments on protactinium are the spins alone, without the orbital moments that spin–orbit coupling brings. The real moments on protactinium, and their order, may be quite different, or they may vanish."]}, "run_times": {"this_property": ["Our DFT code, r²SCAN+rVV10 single point with Bader charges (18 atoms, 100 k-points, spin-polarised): 69 s on 16 vCPUs (Intel Xeon)."]}}